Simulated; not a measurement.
{"formula": "Ag2CdSiSe3S", "space_group": "Cm", "property": "point defect", "of": {"defect": "N on Se's site", "site": ["Se", "4b", 0.1157, 0.2221, 0.7178]}, "method": {"name": "r²SCAN+rVV10 supercell at one k-point, searched from several starting structures in PBEsol, corrected for its size, and set against HSE06's band edges", "program": "VASP 6.6.1, with our DFT code for the band edges and the permittivity, and pydefect 0.10.1 for the correction", "known_error": "Twenty-four acceptors' levels were 0.26 eV from measured ones on average, and mostly too deep; formation energies were 0.5 eV off for Schottky and Frenkel pairs, nearly all in halides, and a like calculation of neutral oxygen vacancies was 0.8 eV off."}, "notes": ["N₂ is taken as no richer than at 1000 K and 1 bar, and all else is at 0 K.", "The remaining notes are on the crystal's structure and ground state.", "r²SCAN+rVV10 puts Cu's and Ag's filled d levels too high, so such a compound's gap is typically 0.6 to 1.1 eV too narrow, and can close."], "caution": "Some of these results are doubtful; see the notes after them.", "values": {"host_band_gap_eV": 1.52, "stable_charges": [0, -1], "transition_levels": [{"charges": "0/-1", "above_valence_band_eV": 0.14, "below_conduction_band_eV": 1.37, "kind": "probably a shallow acceptor"}], "formation_energy_with_fermi_level_at_valence_band_top_eV": {"0": 3.25, "-1": 3.39}, "formation_energy_with_fermi_level_in_mid_gap_eV": 2.63, "growth_for_these_energies": {"favours_the_defect": "most", "chemical_potentials_from_elements_at_0_K_eV": {"N": -1.12, "Se": -0.03}, "in_equilibrium_with": ["the phases into which the crystal would decompose, in its place", "solid Ag₈SiSe₆ from Alexandria", "solid Cd₄SiSe₆ from the Materials Project", "solid AgSe₂ (structure by analogy)", "solid CdSe from the Materials Project", "solid Si₃N₄ from the Materials Project"]}, "unpaired_electrons": {"0": 1, "-1": 0}}, "structure": {"cell": {"a": 8.05, "b": 8.149, "c": 7.134, "beta": 123.69}, "sites": [["Ag", "4b", 0, 0.2303, 0], ["Cd", "2a", 0.5122, 0, 0.4839], ["Si", "2a", 1.0114, 0, 0.4836], ["Se", "2a", 0.6703, 0, 0.2408], ["Se", "4b", 0.1157, 0.2221, 0.7178], ["S", "2a", 0.1257, 0, 0.2758]], "relaxed_in": "r²SCAN+rVV10", "starting_structure": "a calculated one from the Open Quantum Materials Database"}, "ground_state": {"method": "r²SCAN+rVV10", "program": "our DFT code", "energy_above_hull_meV_per_atom": 43, "magnetic_order": "none"}, "notes_on_the_results": {"notes": ["Charges from +1 to −1 were calculated, in a supercell of 48 atoms whose images lie 10.8 Å apart. There, at one mean-value k-point, away from Γ, VASP relaxed ten defect structures with PBEsol, and then, with r²SCAN+rVV10, the best at each charge that the defect held. A relaxation stops, often at its first step in the second functional, once it is predicted to gain under 4 meV more in the first or 8 meV in the second, and that gain is counted. One that runs out of steps may have up to 50 meV left. The size correction (after Kumagai and Oba) uses a static permittivity of 8.9 to 10.6 by axis. Of two sites it is on the one that is lowest at a charge of −1, by 0.06 eV in PBEsol. Its other charges were started only there, and on another site its levels may differ.", "Aligned by the mean electrostatic potential, HSE06's valence-band top lies 0.39 eV below r²SCAN+rVV10's, and its conduction-band bottom 0.25 eV above r²SCAN+rVV10's, whose gap is 0.88 eV with the supercell's settings. Unless it is said below, a deep level stays put while those edges move, so its depth changes by that edge's shift.", "At a charge of 0 the hole has a wide orbital made of the band's own states, so that hole's energy is counted from the valence-band top, and moves with it from r²SCAN to HSE06.", "At a charge of −1, it has 1 Si at 1.67 Å, 1 Cd at 2.19 Å and 2 Ag at 2.23 Å, where Se had 1 Si at 2.28 Å, 2 Ag at 2.62 to 2.65 Å and 1 Cd at 2.66 Å, and lies 0.3 Å off the site. At a charge of 0, with one unpaired electron and 40% of the atoms' spin on one N and two Ag, it has 1 Si at 1.69 Å, 2 Ag at 2.19 Å and 1 Cd at 2.25 Å, where Se had 1 Si at 2.28 Å, 2 Ag at 2.62 to 2.65 Å and 1 Cd at 2.66 Å, and lies 0.4 Å off the site, and 2 Ag atoms have moved 0.7 to 0.9 Å towards the defect's site.", "These energies put the crystal 43 meV per atom above its competing phases of other formulas, so it is taken as level with them, which narrows the chemical potentials' range or fixes them.", "At a charge of +1 at least one starting structure didn't settle, or rearranged the whole cell, and is left out.", "With the Fermi level at the valence-band top, the formation energy is 3.48 eV at a charge of +1. By these runs that charge is never stable, and in a larger cell the defect may not keep it.", "The level (0/−1) is probably shallow, since nearly all of its depth is the correction for the cell's size. Only the nearest neighbours are listed, so longer bonds may be left out."]}, "run_times": {"this_property": ["Our DFT code, r²SCAN single point, 2 runs (8 atoms): 14 s (60 k-points) and 16 s (200 k-points) on 4 vCPUs.", "Our DFT code, r²SCAN single point with band energies, 3 runs (8 atoms): from 15 s (128 k-points, bands at 10 k-points) to 46 s (128 k-points, bands at 173 k-points) on 4 vCPUs, summing to 81 s.", "Our DFT code, HSE06 single point with band energies (8 atoms, 75 k-points, bands at 2 k-points): 1.7 min on 16 vCPUs (AMD EPYC).", "Our DFT code, r²SCAN DFPT Γ-point phonons, permittivity and Born charges with their ground state (8 atoms, 128 k-points, 432-point k-mesh for the density and further k-points of its own for the field's response): 2.0 min on 16 vCPUs (AMD EPYC).", "pydefect, finite-size charge corrections, 9 runs: 3 s each on 4 vCPUs (AMD EPYC), summing to 27 s.", "Its runs, timed or not, include those on the perfect crystal, and any on an element, but not those behind its hull of competing phases."]}}